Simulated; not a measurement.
{"formula": "IrGa3", "space_group": "Imm2", "property": "optical response and colour of a metal", "method": {"name": "r²SCAN", "program": "dft", "known_error": "In our tests on 21 metals, its reflectance near 633 nm missed the measured one by 4 percentage points in the median, but by 19 to 28 in copper, TiN and AuAl₂, and in an earlier test by 38 in VN."}, "notes": ["The spectrum is that of independent particles, without local fields or spin–orbit coupling. The free electrons' damping isn't calculated, but taken as 0.1 eV. The transitions between bands are smeared by 0.1 eV, and their lifetimes, which would smooth peaks and dips, are left out.", "A reflectance is a flat surface's at normal incidence, and the colour is that of its mirror reflection in daylight. They and ε are means over polarisations. The film is free-standing and has that mean ε, and the sunlight is AM1.5G. The sphere is far smaller than the wavelength, and a value for a range is a mean over photon energy. The dip is the lowest clear local minimum from 390 to 750 nm, and its place is only rough.", "The lowest plasmon is taken as the first energy at which ε₁ rises through zero with an ε₂ under 2, or under 5 if that zero is sharp. The strongest peak of energy loss can lie far higher. Over 8 eV ε₁ often grazes zero, so the plasmon can be many eV wide, and another zero could have counted. Its energy hasn't been tested against measurement."], "caution": "The crystal's structure or ground state is in some doubt; see the notes after the results.", "values": {"unscreened_plasma_energy_of_free_electrons_eV": 2.27, "least_unscreened_plasma_energy_over_polarisations_eV": 1.63, "polarisation_of_plasmon_and_onset": "along b", "lowest_plasmon_eV": 15.11, "interband_onset_eV": null, "reflectance_percent": {"450 nm": 53, "550 nm": 53, "633 nm": 53, "650 nm": 53}, "permittivity_at_633_nm": {"ε1": 15, "ε2": 23}, "dip_in_reflectance": {"wavelength_nm": 400, "reflectance_percent": 51}, "interband_ε2": {"0.5 eV": 15, "0.75 eV": 16, "1 eV": 20, "1.25 eV": 23, "1.5 eV": 26, "2 eV": 23, "3 eV": 17, "5 eV": 14}, "colour_CIELAB": {"L*": 78, "a*": -1, "b*": 0, "C*": 1}, "sunlight_absorbed_by_an_opaque_piece_percent": 48, "daylight_through_a_10_nm_film_percent": 18, "width_of_hyperbolic_range_eV": 0.0, "absorption_of_a_small_sphere_in_water_um2_per_um3": {"400 to 700 nm": 7.1, "700 to 1350 nm": 1.7}, "mean_interband_ε2_from_800_to_2500_nm": 20}, "structure": {"cell": {"a": 3.036, "b": 7.087, "c": 5.971}, "sites": [["Ir", "2a", 0, 0, 0], ["Ga", "2b", 0, 0.5, 0.1613], ["Ga", "4d", 0, 0.3178, 0.7837]], "relaxed_in": "r²SCAN", "starting_structure": "a calculated one from the Alexandria database"}, "ground_state": {"method": "r²SCAN", "program": "dft", "energy_above_hull_meV_per_atom": 80, "magnetic_order": "none"}, "notes_on_the_results": {"notes": ["The free electrons' plasma energy is 2.27 eV (1.6 along a, 2.9 along b and 2.0 along c). The plasmon is given for light polarised along b, where the crystal conducts best. That polarisation's ε₁ first rises through zero at 0.32 eV, but with an ε₂ of 53 that is too damped to count as a plasmon. The lowest zero that is sharp, or has little loss, is the plasmon at 15.11 eV.", "Up to 8 eV, the mean ε₂ of the transitions between bands has local peaks of 27 at 1.5 eV and 24 at 3.7 eV. For light polarised along b, the ε₂ of the transitions between bands is already over 1 at 0.3 eV, the lowest energy that is looked at, so no onset is given. A clear window, in which it stays under 1 just above the plasmon, is looked for only where the plasmon lies under 5 eV.", "At 633 nm, by axis, ε is 21 + 9.3i along a, 1.0 + 37i along b and 23 + 22i along c. Depending on the polarisation, it reflects 43% along a, 63% along b and 52% along c, a contrast of 19 points by the unrounded values.", "The absorption of a small sphere of it in water has no strong, clear peak between 0.5 and 5 eV, but rises to 37 μm² per μm³ by 5 eV. The sphere's plasmon needs ε₁ near −3.5 and a small ε₂.", "From 2.03 eV to 4.55 eV, ε₁ is negative for one polarisation and positive for another, and that is the widest of several such stretches. But to count as hyperbolic it has to be larger in size than ε₂ in both, and no such range is 0.05 eV wide. Within that stretch it comes nearest at 2.56 eV, where ε is 18 + 11i along a, −9.6 + 26i along b and 15 + 31i along c.", "The remaining notes are on the crystal's structure and ground state.", "Another structure of this formula, one built by analogy with a form of IrIn₃, in space group Pnma, lies 73 meV per atom below the crystal.", "Another structure of this formula, one from the Materials Project in space group P4_2/mnm, lies 49 meV per atom below the crystal."]}, "run_times": {"this_property": ["r²SCAN single point with independent-particle optics (4 atoms, 864 k-points, 432-point k-mesh for the optics, 54 bands, k·p interpolation between the k-points): 60 s on 4 vCPUs (Intel Xeon)."]}}